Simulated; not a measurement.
{"what": "The least recoil energy that knocks SiCl₃ off a surface, as in sputtering and in the ion step of plasma atomic layer etching", "surface": "Si₀.₅Ge₀.₅(100)-(2×1), with one H on each dimer atom, then modified (added HCl: 4 in the cell, or 3.3 per nm²)", "kick": "It's given to the group SiCl₃, led by its Si, along the outward normal. All its atoms get the same velocity, whereas a real collision usually hits one. Of a recoil of the Si alone, only 21% would be the motion of the group as a whole, so its threshold could be quite different.", "series": "Other records change the material, its ending, the modifier, its coverage, the kicked atoms or the angle.", "method": "Born–Oppenheimer molecular dynamics in plane-wave PAW DFT, with r²SCAN in VASP, a cutoff of 400 eV and no dipole correction. It has a shifted 2×2 mesh, Gaussian smearing of 0.08 eV, whose free energy it follows, and the PAW files Cl, Ge, H and Si.", "search": "The kicked atoms are given one common velocity, and the rest start still, at 0 K. Velocity Verlet moves them on VASP's forces, with no thermostat and a time step that keeps each move under about 0.1 Å. As bonds stretch, the electrons are solved again from spin-polarised starts, and a lower state is taken. A trial near the threshold then goes back to about where that state became the lower. The energy that it still gains is added to the outward motion of the kicked atoms and their ligands. A trial ends once the leading atom has turned back, or has come clear, with whatever it carries, by 2.5 Å more than the covalent radii's sum and at least 4 Å, or by 0.8 Å less once it's over the whole slab and pulled by under 0.2 eV/Å. One that does neither in 1.6 ps or 700 steps, or that nears the slab's next image, counts as not leaving. One that is clear counts as leaving if it has energy to spare. That is its kinetic energy along the normal, less the binding that remains and the numerical drift of the total energy, of which a hot molecule, or one with atoms that weren't kicked, is charged only its rise's share. The binding comes from the slab and the fragment calculated apart, each neutral and as it stands. Kicks are tried until one that takes it off and one that doesn't lie within 6%. That assumes that a stronger kick never does less, which can fail where the atom runs into others or can take them with it. Where that seemed likely, a weaker kick was tried too.", "limits": "This is one site and one direction, and counts only the first flight. What leaves is taken to be neutral, and the electrons stay in their lowest state that was found. Their total spin is free to change, which a real flight may be too quick for, and would then cost more. There are no vibrations, which would spread the threshold, and no spin–orbit coupling, which would lower it for a heavy open-shell atom. It isn't the ion energy at which sputtering begins, since an ion passes on only part of its energy, and that has to be turned outwards.", "check_against_measurements": "Three thresholds in r²SCAN were checked against electron-beam damage. A threshold's largest part is the energy to free an atom, which was checked by 24 elements' cohesive energies, without zero-point or spin–orbit terms. In r²SCAN those are a mean of 0.36 eV (6%) off, and the differences between elements 0.51 eV (25%), of which 94% have the right sign. The three thresholds meet the marks that were set beforehand, and those differences miss theirs, of 20%. Neither check has a surface of this sort, so it's unchecked.", "slab": "Cl₄Ge₂₈H₂₈Si₂₈, over 122 Å². The slab was cut from the bulk crystal, with 7 atomic layers and an H-capped back. The lowest 2 layers and their H are held. Of the surface before its modification: The alloy is one random arrangement, with each layer half Ge and every dimer Si–Ge, whereas Ge gathers at a real face. The modified layer is the lowest, in r²SCAN+rVV10 in our DFT code, of those that learned potentials proposed after 6,231 trial structures. A plasma leaves a layer that is less ordered, and often thicker. Its lattice is r²SCAN+rVV10's, from our DFT code. Its free atoms were relaxed in r²SCAN in VASP, to a largest force of 0.04 eV/Å.", "threshold_in_r²SCAN": {"eV": 3.97, "between_eV": [3.923, 4.139], "found": "where the spare energy vanishes, by interpolation", "the_Si_leaves_just_above_it_as": "SiCl₃", "ratio_to_the_frozen_removal_energy": 1.45}, "the_kicked_atoms": {"about": "In r²SCAN, before the kick. Bonds are judged by distance, up to 1.25 times the covalent radii's sum, but none is counted between a compound's cations, and only one for an H on a non-metal. Bader's charges scatter by about 0.1 e between like atoms, and divide a bond between the host's own atoms unreliably.", "kicked_mass_Da": 134.4, "depth_of_the_Si_under_the_highest_atom_Å": 1.19, "bonds_to_the_rest_Å": {"Si–Ge": [2.38]}, "bonds_within_the_group_Å": {"Si–Cl": [2.04, 2.05, 2.05]}, "Bader_charges_e": {"the_kicked_Si": 2.15, "the_whole_group": -0.06, "mean_of_the_atoms_that_hold_it": {"Ge": 0.15}}, "the_slab's_gap_on_these_k_points_eV": 1.85}, "frozen_removal_energy": {"about": "The energy to take the kicked atoms far away with every atom frozen, theirs and the slab's, as single points on the r²SCAN structure. The slab and the free atoms are each neutral, and each the lowest that a few starting spins led to. The other methods start from r²SCAN's electronic states, and only rVV10 has long-range dispersion. Nothing relaxes, so it's more than a desorption energy.", "eV": {"r²SCAN": 2.74, "r²SCAN+rVV10": 3.05, "PBEsol": 2.81, "RPBE": 2.13, "HSE06": 2.67}, "the_methods": "agree that it costs energy", "spread_eV": 0.92, "spread_%_of_r²SCAN's": 33.7, "moments_in_r²SCAN_μB": {"free SiCl₃": 1, "the slab that is left": 1.0}}, "trials_in_r²SCAN": [{"kick_eV": 3.923, "outcome": "SiCl₃ comes clear, but would fall back", "after_fs": 247, "steps_calculated": 121, "highest_rise_of_the_group's_centre_Å": 2.67, "kinetic_energy_along_the_normal_eV": 0.05, "binding_that_remains_eV": 0.1, "spare_eV": -0.05, "gained_by_changes_of_spin_state_eV": 0.04, "drift_of_the_total_energy_%_of_the_kick": 0.3}, {"kick_eV": 4.139, "outcome": "SiCl₃ leaves", "after_fs": 219, "steps_calculated": 104, "highest_rise_of_the_group's_centre_Å": 2.84, "kinetic_energy_along_the_normal_eV": 0.28, "binding_that_remains_eV": 0.08, "spare_eV": 0.21, "gained_by_changes_of_spin_state_eV": 0.03, "drift_of_the_total_energy_%_of_the_kick": -0.3}], "the_slowest_flight_that_left": {"about": "In r²SCAN, after the kick of 4.139 eV. The rise, the kinetic energy and the pull are along the normal, for the centre of mass of the kicked atoms with any ligands that hung on them, less any that have broken away. Their moment is that within the PAW spheres, which hold only part of it.", "columns": ["fs", "rise_Å", "kinetic_energy_eV", "the_cell's_potential_energy_eV", "pull_back_eV_per_Å", "moment_μB"], "rows": [[22.79, 0.54, 3.46, 0.57, 1.86, 0.0], [46.99, 1.04, 2.51, 1.35, 1.9, 0.0], [75.59, 1.52, 1.61, 2.13, 1.78, 0.0], [112.99, 2.01, 0.82, 2.81, 1.44, 0.0], [170.19, 2.51, 0.39, 3.53, 0.41, 0.44]], "hardest_pull_eV_per_Å": 1.93, "at_a_rise_of_Å": 0.86, "as_SiCl₃_comes_clear": {"angle_from_the_normal_deg": 8, "kinetic_energy_of_its_sideways_motion_eV": 0.01, "kinetic_energy_of_its_rotation_and_vibration_eV": 0.11, "kinetic_energy_of_the_slab_eV": 0.43, "largest_move_of_an_atom_of_the_slab_Å": 1.25}}, "tests_of_the_method": {"The frozen removal energy in r²SCAN on a Γ-centred 3×3 mesh": {"eV": 2.74, "difference_eV": 0.0, "difference_%": 0.0}}, "structure": {"about": "In Å, with atoms counted from 0.", "cell": [[11.067, 0.0, 0.0], [0.0, 11.067, 0.0], [0.0, 0.0, 26.7]], "symbols": ["Si", "Si", "Ge", "Si", "Ge", "Si", "Ge", "Ge", "Ge", "Si", "Ge", "Si", "Si", "Si", "Ge", "Ge", "H", "H", "H", "H", "H", "H", "H", "H", "H", "H", "H", "H", "H", "H", "H", "H", "Si", "Ge", "Ge", "Si", "Ge", "Si", "Si", "Ge", "Si", "Ge", "Si", "Ge", "Si", "Ge", "Ge", "Si", "Ge", "Si", "Si", "Ge", "Si", "Ge", "Ge", "Si", "Ge", "Si", "Ge", "Ge", "Ge", "Si", "Si", "Ge", "Ge", "Ge", "H", "H", "H", "H", "Cl", "Cl", "H", "H", "Cl", "Si", "Si", "Si", "Ge", "Si", "Si", "H", "H", "H", "H", "H", "H", "Cl"], "positions": [[8.3, 5.533, 2.959], [0.0, 8.3, 2.959], [8.3, 0.0, 2.959], [0.0, 2.767, 2.959], [2.767, 5.533, 2.959], [5.533, 8.3, 2.959], [2.767, 0.0, 2.959], [5.533, 2.767, 2.959], [9.683, 4.15, 4.343], [1.383, 6.917, 4.343], [9.683, 9.683, 4.343], [1.383, 1.383, 4.343], [4.15, 4.15, 4.343], [6.917, 6.917, 4.343], [4.15, 9.683, 4.343], [6.917, 1.383, 4.343], [7.483, 4.721, 2.046], [9.133, 6.326, 2.044], [0.831, 9.102, 2.049], [10.237, 7.505, 2.044], [7.467, 10.225, 2.018], [9.121, 0.841, 2.006], [10.257, 1.954, 2.036], [0.807, 3.582, 2.037], [3.584, 6.371, 2.0], [1.93, 4.685, 2.029], [6.342, 9.119, 2.042], [4.724, 7.488, 2.036], [1.928, 10.234, 2.017], [3.598, 0.842, 2.015], [6.372, 3.599, 2.017], [4.704, 1.916, 2.021], [0.039, 5.514, 5.704], [2.724, 8.301, 5.743], [11.088, 0.024, 5.752], [2.747, 2.798, 5.676], [5.559, 5.508, 5.72], [8.253, 8.288, 5.686], [5.541, 11.066, 5.718], [8.316, 2.767, 5.794], [1.373, 4.119, 7.088], [4.155, 6.909, 7.132], [1.382, 9.7, 7.132], [4.148, 1.41, 7.054], [6.941, 4.175, 7.149], [9.628, 6.868, 7.023], [6.899, 9.671, 7.131], [9.732, 1.403, 7.151], [2.724, 5.514, 8.526], [5.492, 8.291, 8.535], [2.782, 11.082, 8.421], [5.554, 2.803, 8.514], [8.266, 5.556, 8.503], [10.983, 8.292, 8.422], [8.375, 11.074, 8.527], [0.049, 2.742, 8.495], [4.158, 4.175, 9.97], [4.04, 9.664, 9.806], [7.004, 1.448, 9.917], [9.718, 4.184, 9.84], [1.315, 6.982, 9.898], [1.405, 1.3, 9.838], [2.503, 2.919, 13.484], [8.516, 2.698, 11.303], [2.229, 8.855, 11.132], [3.025, 2.41, 11.217], [4.881, 10.447, 10.738], [4.131, 1.345, 11.417], [6.175, 0.584, 10.874], [12.298, 4.352, 11.52], [3.642, 1.703, 14.672], [2.983, 4.853, 13.951], [9.526, 1.694, 11.89], [2.629, 8.498, 12.576], [0.55, 2.61, 13.993], [6.893, 6.93, 9.85], [9.735, 9.666, 9.902], [5.45, 5.726, 11.249], [8.109, 8.494, 11.198], [11.263, 5.364, 11.187], [0.482, 10.581, 11.082], [8.67, 7.857, 12.47], [7.076, 9.551, 11.639], [4.512, 6.723, 11.833], [6.165, 5.053, 12.362], [7.833, 3.433, 12.464], [0.152, 10.955, 12.483], [10.525, 5.986, 13.005]], "held_atoms": [0, 1, 2, 3, 4, 5, 6, 7, 8, 9, 10, 11, 12, 13, 14, 15, 16, 17, 18, 19, 20, 21, 22, 23, 24, 25, 26, 27, 28, 29, 30, 31], "kicked_atoms": [62, 70, 71, 74], "direction_of_the_kick": [0, 0, 1], "moves_of_over_0.2_Å_by_the_end_of_the_trial_at_4.139_eV": {"Ge 48": [0.07, -0.11, 0.26], "Si 50": [0.01, 0.06, 0.2], "Ge 51": [-0.1, 0.0, 0.25], "Si 55": [0.07, 0.0, 0.19], "Ge 56": [-0.05, -0.09, 0.44], "Si 61": [0.07, 0.07, 0.34], "Si 62": [0.04, -0.06, 2.8], "Ge 65": [-0.2, 0.18, 0.64], "H 67": [-0.34, 0.27, 1.18], "Cl 70": [0.19, -0.24, 2.37], "Cl 71": [0.1, -0.17, 3.1], "Cl 74": [0.14, -0.13, 3.09], "H 84": [0.09, 0.15, 0.18], "Cl 87": [0.01, -0.04, 0.2]}}, "run_times": ["r²SCAN relaxation in VASP (88 atoms): 449 s on 32 vCPUs (Intel Xeon).", "single point in VASP (r²SCAN), 6 runs (84 to 88 atoms): 150 to 436 s each on 32 vCPUs (AMD EPYC, Intel Xeon).", "single points of a free atom or molecule in VASP, in several spin states (r²SCAN), 3 runs (4 atoms): 70 to 104 s each on 16 vCPUs (AMD EPYC, Intel Xeon).", "a leg of a r²SCAN trajectory in VASP, 5 runs (88 atoms): 1,630 to 5,311 s each on 32 vCPUs (AMD EPYC).", "single points in VASP (r²SCAN, r²SCAN+rVV10, PBEsol, RPBE), 2 runs (84 to 88 atoms): 425 to 621 s each on 32 vCPUs (AMD EPYC, Intel Xeon).", "single points of a free atom or molecule in VASP, in several spin states (r²SCAN, r²SCAN+rVV10, PBEsol, RPBE) (4 atoms): 98 s on 16 vCPUs (AMD EPYC).", "r²SCAN single point in VASP, with Bader's charges by critic2 (88 atoms): 169 s on 32 vCPUs (AMD EPYC).", "single points in VASP (r²SCAN, HSE06), 2 runs (84 to 88 atoms): 1,438 to 1,575 s each on 32 vCPUs (AMD EPYC).", "single points of a free atom or molecule in VASP, in several spin states (r²SCAN, HSE06) (4 atoms): 131 s on 16 vCPUs (AMD EPYC)."]}